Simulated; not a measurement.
{"formula": "MgNiRh2C", "space_group": "P4/mmm", "property": "electric field gradients and quadrupole couplings", "method": {"name": "r²SCAN", "program": "our DFT code", "known_error": "In our tests on 74 crystals, 83 quadrupole couplings of various elements lay typically 10% from the measured ones, and within 25% four times in five, though small ones can be far off."}, "notes": ["The gradients are for atoms at rest. Vzz is the tensor's principal value of largest size. A coupling is the size of eQVzz/h, for the isotope's tabulated quadrupole moment Q (Stone, IAEA, INDC(NDS)-0833, 2021).", "The gradient at Ni is less sure than the known error says. In our repeats of gradients over 0.3 × 10²¹ V/m² that passed our other checks, our DFT code's and VASP's sizes differed by over a quarter at 17 of 48 sites of Ni and 12 of 44 of Ir, against 4% of all others."], "caution": "Some of these results are doubtful; see the notes after them.", "structure": {"cell": {"a": 4.045, "c": 3.763}, "sites": [["Mg", "1a", 0, 0, 0], ["Ni", "1c", 0.5, 0.5, 0], ["Rh", "2e", 0, 0.5, 0.5], ["C", "1d", 0.5, 0.5, 0.5]], "relaxed_in": "r²SCAN", "starting_structure": "a calculated one from the Open Quantum Materials Database"}, "values": {"sites": {"Mg": {"Vzz_1e21_V_per_m2": -0.62, "asymmetry": 0.0, "Vzz_axis": "along c", "isotope": "25Mg", "quadrupole_coupling_size_MHz": 3.0, "highest_NQR_line_MHz": 0.9}, "Ni": {"Vzz_1e21_V_per_m2": 5.79, "asymmetry": 0.0, "isotope": "61Ni", "quadrupole_coupling_size_MHz": 22.7, "highest_NQR_line_MHz": 11.3}, "Rh": {"Vzz_1e21_V_per_m2": -1.09, "asymmetry": 0.3}, "C": {"Vzz_1e21_V_per_m2": -0.01}}}, "ground_state": {"method": "r²SCAN", "program": "our DFT code", "energy_above_hull_meV_per_atom": 0, "magnetic_order": "none"}, "notes_on_the_results": {"notes": ["At Ni, Rh and C, a coarser mesh of k-points may change the gradient by up to a quarter, or by 0.04 × 10²¹ V/m² where it is small.", "At C the asymmetry comes out as 0.00. Only Vzz is given as a value, and it shows only that the gradient is near zero, since in a metal so small a one may be mostly the k-mesh's noise."]}, "run_times": {"this_property": ["Our DFT code, r²SCAN single point with electric field gradients, 2 runs (5 atoms): 17 s (2,904 k-points) and 28 s (6,000 k-points) on 4 vCPUs (AMD EPYC)."]}}